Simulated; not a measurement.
{"formula": "LuVO4", "space_group": "I4_1/a", "property": "point defect", "of": {"defect": "Mg on Lu's site"}, "method": {"name": "DD-RSH-CAM supercell at one k-point, with the atoms held where r²SCAN left them after a search in PBEsol, and corrected for its size", "program": "VASP 6.6.1, with our DFT code for the band gap and the permittivities, and pydefect 0.10.1 for the correction", "known_error": "Four deep acceptors' levels were 0.4 to 1.2 eV deeper than measured."}, "notes": ["Charges from +1 to −1 were calculated, in a supercell of 60 atoms whose images lie 9.6 Å apart. There, at one mean-value k-point, away from Γ, VASP relaxed nine defect structures with PBEsol, and then, with r²SCAN, the best at each charge that the defect held. A relaxation stops, often at its first step in the second functional, once it is predicted to gain under 4 meV more in the first or 8 meV in the second, and that gain is counted. One that runs out of steps may have up to 50 meV left. The size correction (after Kumagai and Oba) uses a static permittivity of 12.2 to 17.7 by axis.", "VASP then ran DD-RSH-CAM on three of the defect's structures and on the perfect cell, with the atoms held. Those are the states that were stable in r²SCAN or might become so, and the hybrid hasn't tested any other charge. The valence-band top is the perfect cell's highest level, moved by r²SCAN's step from its k-point to the true top, and the gap of 5.4 eV is DD-RSH-CAM's by our DFT code. DD-RSH-CAM's share of exact exchange falls from 100% at short range to 21% at long range, which is the inverse of the crystal's electronic permittivity, and is half way between at 0.3 Å. Where a band edge is made of d levels whose shell isn't full, DD-RSH-CAM's gap can be far too wide: by 1 to 3 eV in the monoxides from MnO to NiO (Liu et al., 2020, J. Phys.: Condens. Matter 32, 015502). In our tests it is 0.7 eV too wide in TiO₂, whose shell is empty, and in LiCoO₂, whose cobalt has no moment, it is 6.5 eV where HSE06 gives 4.2.", "This Mg has no valence electron left to give once the defect's charge is −1, so at +1 the further holes are on the host's atoms. Only the nearest neighbours are listed, so longer bonds may be left out.", "The remaining notes are on the crystal's structure and ground state.", "A real form can lie above another if it is made at high pressure or temperature. DFT can also misrank two forms, as r²SCAN puts rutile above anatase, and hcp Co above bcc.", "In our tests on thirteen oxides of pentavalent V, the gap in r²SCAN was from 13% narrower than the measured one to 30% wider, and more often wider."], "caution": "Some of these results are doubtful; see the notes after them.", "values": {"host_band_gap_eV": 5.36, "stable_charges": [1, -1], "transition_levels": [{"charges": "+1/-1", "above_valence_band_eV": 1.67, "below_conduction_band_eV": 3.7}]}, "structure": {"origin_choice": 2, "cell": {"a": 4.97, "c": 10.991}, "sites": [["Lu", "4a", 0, 0.25, 0.125], ["V", "4b", 0, 0.25, 0.625], ["O", "16f", 0.1502, 0.006, 0.2938]], "relaxed_in": "r²SCAN", "starting_structure": "a calculated one from the Materials Project"}, "ground_state": {"method": "r²SCAN", "program": "our DFT code", "energy_above_hull_meV_per_atom": 21, "magnetic_order": "none"}, "notes_on_the_results": {"notes": ["As the Fermi level rises through the gap, the defect's charge goes from +1 to −1. (+1/−1) lies 1.67 eV above the valence-band top and 3.70 eV below the conduction-band bottom. It takes more than one electron at once (negative U), and there the charge 0 lies 0.23 eV higher.", "Counting from the valence-band top, the study from r²SCAN's energies, in HSE06's gap of 4.2 eV, has (+1/−1) at 0.90 eV. That puts (+1/−1) 3.28 eV below HSE06's conduction-band bottom.", "At a charge of −1, it has 8 O at 2.26 to 2.36 Å, where Lu had 8 O at 2.30 to 2.34 Å. At a charge of +1, it has 8 O at 2.11 to 2.52 Å, where Lu had 8 O at 2.30 to 2.34 Å, and lies 0.3 Å off the site, and one O atom has moved 0.9 Å off its site, and two O have formed a bond of 1.49 Å.", "At a charge of 0, DD-RSH-CAM leaves a force of 2.0 eV/Å, net of any in the perfect cell, on an atom of a localised state that misses being stable by 0.23 eV, so that state might gain up to some tenths of an eV by relaxing.", "The remaining notes are on the crystal's structure and ground state.", "The crystal's relaxation began in space group C2/c with 12 atoms in the primitive cell, and ended within 0.03 Å of the higher symmetry of space group I4_1/a.", "The crystal lies 21 meV per atom above another structure of this formula, a measured one (COD 9013518) in space group I4_1/amd."]}, "run_times": {"this_property": ["Our DFT code, r²SCAN DFPT permittivity and Born charges with their ground state (12 atoms, 128 k-points, further k-points of its own for the field's response): 8 s on 16 vCPUs (AMD EPYC).", "Our DFT code, RPA@r²SCAN dielectric matrix at one q-point with its ground state (12 atoms, 9 k-points, 1,218 empty bands, 150 eV screening cutoff): 23 s on 16 vCPUs (AMD EPYC).", "Our DFT code, DD-RSH-CAM single point (12 atoms, 75 k-points): 35 s on 16 vCPUs (AMD EPYC).", "Our DFT code, DD-RSH-CAM's screened stand-in single point with band energies (12 atoms, 75 k-points, bands at 2 k-points): 51 s on 16 vCPUs (AMD EPYC).", "Our DFT code, r²SCAN single point (12 atoms, 75 k-points): 6 s on 4 vCPUs (AMD EPYC).", "Our DFT code, HSE06 single point with band energies (12 atoms, 75 k-points, bands at 2 k-points): 39 s on 16 vCPUs (AMD EPYC).", "Our DFT code, r²SCAN single point with band energies (12 atoms, 128 k-points, bands at 4 k-points): 9 s on 4 vCPUs (AMD EPYC).", "Our DFT code, r²SCAN DFPT Γ-point phonons, permittivity and Born charges with their ground state (12 atoms, 128 k-points, further k-points of its own for the field's response): 24 s on 16 vCPUs (AMD EPYC).", "pydefect, finite-size charge corrections, 17 runs: 2 to 3 s each on 4 vCPUs, summing to 35 s.", "Its runs, timed or not, include those on the perfect crystal, and the semilocal search for the defect's structures."]}}